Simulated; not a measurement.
{"formula": "Cs3Mn2O4", "space_group": "P2_1/c", "property": "magnetic ground state among collinear orders", "method": {"name": "r²SCAN+U (U = 1.7 eV on Mn)", "program": "dft", "known_error": "On oxides and halides with a U in our tests, it told rightly whether a magnet has a net moment or is an antiferromagnet in 158 of 184, missed measured ordered moments by 0.3 μB on average, and gave an order to 10 of 11 that really have none. Its competing phases and elements may have used any of our builds. Put on one zero, their energies agreed within 0.13 meV per atom in nine of ten, but about one magnetic run in fifty ended in another state."}, "notes": ["The moments are spins alone, and a site's is that within a sphere whose radius is about 0.4 of its atom's shortest bond.", "A label such as Mn1 counts that element's sites, in the structure's order.", "In our tests on oxides, the gap in r²SCAN with a U missed measured ones by 0.5 eV on average, and was about as often too wide as too narrow."], "caution": "Some of these results are doubtful; see the notes after them.", "values": {"magnetic_order": "antiferromagnetic", "kind_of_order_is_decided_in_this_method": false, "net_moment_μB_per_formula_unit": 0.0, "site_moments_μB": {"Mn1": [3.87, -3.87], "Mn2": [3.14, -3.14], "Mn3": [3.16, -3.16], "Mn4": [3.9, -3.9], "O2": [0.03, -0.03], "O4": [0.03, -0.03], "O5": [0.04, -0.04], "O7": [0.04, -0.04]}, "list_of_orders": [{"order": "the ground state's order (spins opposed in all of the Mn1–Mn2 pairs at 2.84 Å, none of the Mn3–Mn3 pairs at 6.04 Å, all of the Mn2–Mn3 pairs at 6.06 Å and none of the Mn2–Mn2 pairs at 6.24 Å)", "energy_meV_per_magnetic_atom": -69}, {"order": "spins opposed in all of the Mn1–Mn2 pairs at 2.84 Å, all of the Mn3–Mn3 pairs at 6.04 Å, all of the Mn2–Mn3 pairs at 6.06 Å and none of the Mn2–Mn2 pairs at 6.24 Å", "energy_meV_per_magnetic_atom": -69}, {"order": "spins opposed in all of the Mn1–Mn2 pairs at 2.84 Å, none of the Mn3–Mn3 pairs at 6.04 Å, all of the Mn2–Mn3 pairs at 6.06 Å and all of the Mn2–Mn2 pairs at 6.24 Å", "energy_meV_per_magnetic_atom": -69}, {"order": "parallel spins", "energy_meV_per_magnetic_atom": 0}]}, "structure": {"cell": {"a": 12.795, "b": 10.864, "c": 12.758, "beta": 118.77}, "sites": [["Cs", "4e", 0.0069, 0.141, 0.1044], ["Cs", "4e", 0.0914, 0.021, 0.6743], ["Cs", "4e", 0.1363, 0.6724, 0.729], ["Cs", "4e", 0.3416, 0.1603, 0.2673], ["Cs", "4e", 0.4376, 0.0018, 0.8297], ["Cs", "4e", 0.4765, 0.6627, 0.8929], ["Mn", "4e", 0.2007, 0.2424, 0.4508], ["Mn", "4e", 0.2452, 0.5066, 0.0043], ["Mn", "4e", 0.2579, 0.0077, 0.9855], ["Mn", "4e", 0.2979, 0.7432, 0.5444], ["O", "4e", 0.1217, 0.1014, 0.961], ["O", "4e", 0.1474, 0.6453, 0.9777], ["O", "4e", 0.1507, 0.0817, 0.3593], ["O", "4e", 0.2838, 0.6284, 0.4079], ["O", "4e", 0.2883, 0.1355, 0.6016], ["O", "4e", 0.289, 0.5861, 0.6247], ["O", "4e", 0.3223, 0.1406, 0.9391], ["O", "4e", 0.3915, 0.5976, 0.0782]], "relaxed_in": "r²SCAN+U (U = 1.7 eV on Mn)", "starting_structure": "a measured one from the Crystallography Open Database"}, "ground_state": {"method": "r²SCAN+U", "program": "dft", "energy_above_hull_meV_per_atom": 0}, "notes_on_the_results": {"notes": ["By their coarse meshes of k-points, the list's energies can be several meV off.", "The magnetic order is undecided, since the lowest states are too close to rank with confidence. One of them has a net moment of 0.5 μB per formula unit, and the values are for another. Spins are opposed in all of the Mn1–Mn2 pairs at 2.78 Å and in all of the Mn2–Mn4 pairs at 2.79 Å.", "This is the lowest state found from 62 collinear starts. The list's distances and energies, per Mn, are from rougher runs with fewer k-points, on the structure relaxed from parallel spins. With the two compared states relaxed and with the full k-points, this state lies 83 meV per Mn below parallel spins. The gap depends on the order: in r²SCAN+U and on the same k-points, another state, with a net moment of 0.5 μB per formula unit, has a gap that is 0.06 eV narrower. The list leaves out further states, from −69 up.", "The electrons with a U may settle in several states, and this is the lowest that a search found in this cell."]}}